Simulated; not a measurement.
{"formula": "CaFeF6", "space_group": "P-1", "property": "effective masses", "method": {"name": "r²SCAN+U without spin–orbit coupling or phonons, as the bare bands' conductivity masses, averaged over each edge's carriers at 300 K", "program": "The DFT code and BoltzTraP2 26.3.1"}, "notes": ["A carrier's mass is the harmonic mean over directions.", "The distance to the next band is the least at one k-point, among the states within 0.1 eV of the edge.", "A density-of-states mass is that of one band with both spins which would hold as many carriers.", "The moments are held in their order, which a real crystal may have lost at 300 K. Another order, even of nearly the same energy, can halve or double a heavy mass.", "These masses can depend strongly on the U, and with the same U two codes differed by a quarter in one of our tests. Real carriers in such a crystal may hop as small polarons, which are left out.", "Coordinates of k are in the reciprocal axes of the conventional cell.", "The remaining notes are on the crystal's structure and ground state.", "In our tests on five chlorides and bromides, the gap in r²SCAN with a U was up to 1.5 eV too narrow. We have tested no fluoride, whose gap may be several eV too narrow.", "r²SCAN+U can choose the wrong magnetic order, or give one to a crystal that really has none.", "With a U, an order of the d orbitals can distort a crystal far more than it really does."], "caution": "Some of these results are doubtful; see the notes after them.", "values": {"electron_mass_mₑ": 13, "electron_masses_by_direction_mₑ": {"at 20° from [1−1−1]": 8.3, "at 18° from [101]": 13, "along [11−1]": 34}, "electron_density_of_states_mass_mₑ": 8.0, "effective_density_of_conduction_states_at_300_K_per_cm3": 5.7e+20, "conduction_bottom_at": "zone-boundary point k = (0.5, 0.5, 0)", "distance_to_the_next_conduction_band_of_its_spin_eV": "over 5", "distance_to_the_conduction_bottom_of_the_other_spin_eV": 1.77, "hole_mass_mₑ": 4.8, "hole_masses_by_direction_mₑ": {"at 5° from [11−1]": 2.5, "at 8° from [1−1−1]": 5.3, "at 16° from [1−11]": 34}, "hole_density_of_states_mass_mₑ": 5.6, "effective_density_of_valence_states_at_300_K_per_cm3": 3.3e+20, "valence_top_at": "zone-boundary point k = (0, 0, 0.5)", "distance_to_the_next_valence_band_of_its_spin_eV": 1.01, "distance_to_the_valence_top_of_the_other_spin_eV": 0.95}, "structure": {"cell": {"a": 4.872, "b": 5.281, "c": 5.384, "alpha": 66.87, "beta": 67.22, "gamma": 63.71}, "sites": [["Ca", "1a", 0, 0, 0], ["Fe", "1h", 0.5, 0.5, 0.5], ["F", "2i", 0.1433, 0.7197, 0.7141], ["F", "2i", 0.2763, 0.5595, 0.2782], ["F", "2i", 0.4076, 0.1536, 0.7355]], "relaxed_in": "r²SCAN+U (U = 2.5 eV on Fe)", "starting_structure": "a calculated one from the Materials Project"}, "ground_state": {"method": "r²SCAN+U", "program": "dft", "energy_above_hull_meV_per_atom": 30, "magnetic_order": "ferromagnetic", "kind_of_order_is_decided_in_this_method": false}, "notes_on_the_results": {"notes": ["Electrons, whose edge lies at the zone-boundary point k = (0.5, 0.5, 0): 8.26 mₑ at 20° from [1−1−1], 12.9 at 18° from [101] and 34.4 along [11−1], with a harmonic mean of 13.2. Their density-of-states mass, that of one band with both spins which would hold as many carriers as all their valleys do, is 8.01 mₑ. At the edge's own wavevector, the next band of its spin lies 8.29 eV higher. Among the states within 0.1 eV of the edge, that vertical distance falls to about 6.93 eV. The other spin's edge lies about 1.77 eV higher.", "The gap of these bands, 0.67 eV, is well under HSE06's, 2.19, but HSE06 can overstate the gaps of such compounds, so either may be the nearer.", "The remaining notes are on the crystal's structure and ground state.", "The crystal's relaxation began in space group R-3 with 8 atoms in the primitive cell, and didn't keep that symmetry.", "The crystal lies 30 meV per atom above another structure of this formula, one from our own calculations in space group C2/c.", "The magnetic order is undecided, since the lowest states are too close to rank with confidence."], "on_the_method": {"known_error": "We have no test on magnets or on bands as narrow as its electrons' and holes', whose masses depend strongly on the functional and the U, and whose real carriers often hop as small polarons."}}, "run_times": {"this_property": ["r²SCAN+U single point with band energies, 4 runs (8 atoms, 384 k-points, spin-polarised): from 18 s (bands at 253 k-points) to 23 s (bands at 320 k-points) on 16 vCPUs (AMD EPYC), summing to 85 s.", "BoltzTraP2, band interpolation and Boltzmann transport (8 atoms, 2 bands, 512 irreducible k-points): 4 s on 4 vCPUs (AMD EPYC).", "Together these used 23 vCPU-minutes."]}}